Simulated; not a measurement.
{"formula": "La3CuGeSe7", "space_group": "P6_3", "property": "relaxed structure and ground state", "method": {"name": "B3LYP", "program": "dft", "in_general": "The crystal is relaxed with density functional theory in a plane-wave PAW code, using B3LYP, a hybrid functional that was fitted to molecules, with a fifth of exact exchange, with spin. DFT starts from a learned potential's guess (PET-MAD or PET-OMat) where that lies near the starting structure, and from the starting structure too where the guess goes far. A few collinear magnetic orders are tried wherever a moment survives, and the relaxation keeps the starting symmetry unless such an order lowers it. All this is at 0 K, for perfectly ordered crystals, without zero-point energy, spin–orbit coupling, a Hubbard U or long-range dispersion forces. Here r²SCAN relaxes each crystal first and searches its magnetic orders. B3LYP then relaxes it again on a coarser k-mesh, and its energy is corrected to the usual mesh by the change that r²SCAN shows between the two. In HSE06, where we tested it, that leaves an error of about 2 meV per atom in an insulator, and up to 20 in a metal. Where both functionals give a crystal no moments and a gap of over 0.15 eV, and r²SCAN shows that the coarser mesh displaces its structure, that is corrected in the same way."}, "values": {"volume_Å3_per_atom": 27.34, "density_g_per_cm3": 5.6, "formation_energy_eV_per_atom": -1.622, "band_gap_eV": 2.56, "least_direct_gap_eV": 2.62, "magnetic_order": "none"}, "structure": {"cell": {"a": 10.945, "c": 6.325}, "sites": [["La", "6c", 0.1266, 0.3547, 0], ["Cu", "2a", 0, 0, 0.0368], ["Ge", "2b", "1/3", "2/3", 0.4142], ["Se", "2b", "1/3", "2/3", 0.7863], ["Se", "6c", 0.0905, 0.2518, 0.5253], ["Se", "6c", 0.1057, 0.5848, 0.2595]], "relaxed_in": "B3LYP", "starting_structure": "a measured one from the Crystallography Open Database", "before_relaxation": {"space_group": "P6_3", "cell": {"a": 10.725, "c": 6.133}, "sites": [["La", "6c", 0.1296, 0.3563, 0], ["Cu", "2a", 0, 0, 0.0308], ["Ge", "2b", "1/3", "2/3", 0.4151], ["Se", "2b", "1/3", "2/3", 0.794], ["Se", "6c", 0.0925, 0.2543, 0.5158], ["Se", "6c", 0.1014, 0.5807, 0.2646]]}}, "measured": ["Measured at an unlisted temperature: a = 10.725 Å and c = 6.133 Å (Journal of Alloys and Compounds 335, 5, 2002; COD 1531982). The relaxed volume is 7.4% larger. In the measured cell, the relaxed fractional coordinates put every atom within 0.06 Å of its measured place."], "notes_on_the_results": {"notes": ["Relaxed La₃CuGeSe₇: space group P6_3, 24 atoms in the primitive cell, 27.34 Å³ per atom, 5.60 g/cm³", "Neighbours: La has 8 Se at 3.03 to 3.47 Å and 1 Cu at 3.42 Å. Cu has 3 Se at 2.42 Å, 2 Cu at 3.16 Å and 3 La at 3.42 Å [CuSe₃ trigonal plane]. Ge has 4 Se (1 at 2.35 and 3 at 2.40 Å) [GeSe₄ tetrahedron, angles 104 to 114°]. Se1 has 1 Ge at 2.35 Å and 3 La at 3.30 Å. Se2 has 1 Cu at 2.42 Å and 4 La at 3.03 to 3.47 Å. Se3 has 1 Ge at 2.40 Å and 3 La (1 at 3.11, 1 at 3.20 and 1 at 3.30 Å). The shortest La–Ge distance is 3.99 Å.", "Formation energy: −1.622 eV per atom, from double hcp La (space group P6_3/mmc), fcc Cu (space group Fm-3m), Ge (space group Fd-3m) and trigonal Se (space group P3_121).", "Magnetism: no moments.", "r²SCAN had relaxed the crystal to 25.97 Å³ per atom.", "Band gap (B3LYP): 2.56 eV, indirect, from a point near k = (0, 0, 0.14) to a point near k = (0, 0, 0.35). At their nearest, the two edges' k-points lie 0.21 Å⁻¹ apart. The least direct gap is 2.62 eV, at a point near k = (0, 0, 0.33). On this structure r²SCAN's gap is 1.57 eV, and its least direct gap is 1.59 eV. Here k is in the reciprocal axes of the conventional cell."]}, "run_times": {"this_calculation": ["The learned potential PET-MAD, first guess at the structure, which DFT may not use (24 atoms): 16 s on 4 vCPUs (Intel Xeon).", "r²SCAN single point, 2 runs (24 atoms): 21 s (96 k-points) and 29 s (36 k-points, spin-polarised) on 16 vCPUs.", "r²SCAN single point, 2 runs (24 atoms): 29 s (12 k-points) and 51 s (96 k-points) on 4 vCPUs.", "r²SCAN relaxation (24 atoms, 36 k-points, 5 steps): 17 s on 16 vCPUs (AMD EPYC 9R45).", "B3LYP relaxation (24 atoms, 12 k-points, 6 steps): 4.9 min on 16 vCPUs (Intel Xeon).", "r²SCAN single point with band energies, 2 runs (24 atoms, 36 k-points): 27 s (bands at 38 k-points) and 40 s (bands at 23 k-points) on 16 vCPUs.", "B3LYP single point with band energies (24 atoms, 36 k-points, bands at 3 k-points): 85 s on 32 vCPUs (AMD EPYC).", "Together these used 2.8 vCPU-hours."]}}